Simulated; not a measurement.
{"formula": "RhAl4Ge", "space_group": "I4_1/amd", "property": "relaxed structure and formation energy", "method": {"name": "r²SCAN", "program": "dft", "known_error": "On alloys and other crystals with few anions or none in our tests, it missed measured formation enthalpies by 0.05 eV per atom and volumes by 1.5% on average. Its competing phases and elements may have used any of our builds. Put on one zero, their energies agreed within 0.13 meV per atom in nine of ten, but about one magnetic run in fifty ended in another state."}, "notes": ["A learned potential took the relaxation's first steps, and DFT finished it. No distortion of lower symmetry was looked for, except any that an order of spins or orbitals brings, so the crystal may be unstable against one.", "The hull is built from a list of measured and predicted phases of these elements, in the same method. Most of those were relaxed by a learned potential and then loosely by DFT, which in a few left the potential's cell as it was.", "In our tests the cohesive energies of 22 transition metals missed by 0.4 eV per atom on average, and a compound carries its elements' errors in proportion.", "The states at the Fermi level are averaged over about 0.1 eV.", "The formation energy is relative to fcc Rh, fcc Al and diamond Ge.", "Our list of phases has no other structure of this formula, so none was compared."], "structure": {"origin_choice": 2, "cell": {"a": 5.971, "c": 11.774}, "sites": [["Rh", "4a", 0, 0.75, 0.125], ["Al", "16f", 0.2272, 0, 0], ["Ge", "4b", 0, 0.25, 0.375]], "relaxed_in": "r²SCAN", "before_relaxation": {"source": "a guess, made by putting other elements into another crystal's structure, and relaxing or resizing it with learned potentials", "space_group": "I4_1/amd", "origin_choice": 2, "cell": {"a": 5.989, "c": 11.697}, "sites": [["Rh", "4a", 0, 0.75, 0.125], ["Al", "16f", 0.2279, 0, 0], ["Ge", "4b", 0, 0.25, 0.375]]}}, "values": {"formation_energy_eV_per_atom": -0.467, "energy_above_hull_meV_per_atom": 5, "cohesive_energy_eV_per_atom": 4.41, "band_gap_eV": 0.0, "states_at_fermi_level_per_eV_per_atom": 0.27, "unenhanced_sommerfeld_coefficient_mJ_per_K2_per_mol_of_atoms": 0.64, "density_g_per_cm3": 4.49, "volume_Å3_per_atom": 17.49, "magnetic_order": "none", "dimensions_of_bonding": 3, "is_polar": false, "nearest_neighbours_Å": {"Rh–Al": 2.5, "Al–Ge": 2.65}, "neighbours": {"Rh": "8 Al at 2.50 Å [cube]", "Al": "2 Rh at 2.50 Å, 2 Ge at 2.65 Å and 5 Al (1 at 2.71, 2 at 2.95 and 2 at 2.99 Å)", "Ge": "8 Al at 2.65 Å [cube]"}, "lowest_mixture_of_other_formulas": [{"formula": "Rh2Al9", "space_group": "P2_1/c", "share_of_atoms": 0.688, "formation_energy_eV_per_atom": -0.517, "structure_is_from": "the Materials Project"}, {"formula": "Ge", "share_of_atoms": 0.167}, {"formula": "Rh2Al5", "space_group": "P6_3/mmc", "share_of_atoms": 0.146, "formation_energy_eV_per_atom": -0.797, "structure_is_from": "the Materials Project"}], "energy_above_that_mixture_meV_per_atom": 5}, "notes_on_the_results": {"notes": ["The relaxed crystal is itself among the listed phases, one built by analogy with a form of IrAl₄Ge.", "No moments survive from a start with parallel spins.", "Its electrons could fill whole bands, but these overlap the next by at least 1.97 eV."]}, "run_times": {"relaxation_and_ground_state": ["The learned potential PET-MAD, first guess at the structure, which DFT may not use (12 atoms): 14 s on 4 vCPUs (AMD EPYC).", "r²SCAN single point, 4 runs (12 atoms): from 7 s (147 k-points, light settings) to 11 s (75 k-points, spin-polarised) on 4 vCPUs (AMD EPYC), summing to 38 s.", "r²SCAN relaxation, 2 runs (12 atoms): 7 s (432 k-points, 4 steps) and 8 s (200 k-points, 5 steps) on 16 vCPUs (AMD EPYC).", "r²SCAN single point with band energies (12 atoms, 200 k-points, bands at 112 k-points): 7 s on 16 vCPUs (AMD EPYC).", "Together these used 9.3 vCPU-minutes."]}}